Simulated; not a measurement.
{"formula": "LaIrGe", "space_group": "I4_1md", "property": "surface energy and work function", "of": {"face": "(1 0 1)", "terminations": ["half a plane of La, with La at 1.04 Å and Ir at 1.70 Å beneath it as cut", "half a plane of La, with Ge at 0.72 Å beneath it as cut"]}, "method": {"name": "r²SCAN on a slab", "program": "dft", "known_error": "In our r²SCAN tests, work functions were 0.2 eV too low on average and up to 0.7 (37 faces of 16 crystals), and five elements' mean surface energies within 21% of measurement; compounds' are untested."}, "notes": ["The surface stress is rough: in our test on one face of a metal, it went from 0.8 to 1.9 N/m with the mesh and the thickness.", "The cut leaves half of one plane on each side, and a face that ends in a whole plane can have very different values.", "The cut breaks 18.4 La–Ge (3.28 to 3.29 Å), 15.3 La–Ir (3.12 to 3.37 Å) and 3.1 Ir–Ge (2.45 Å) bonds per nm², for the two new faces together.", "The slab's two sides differ, so its energy and stress are their means, and any pair of numbers is in the order of the terminations.", "The slab is bare and stoichiometric. A learned potential (PET-OMat) chose its cut and starting positions, from which r²SCAN relaxed it, with its middle held. A reconstruction may have been missed, and no other thickness was tried.", "The values leave out spin–orbit coupling.", "The remaining notes are on the crystal's structure and ground state.", "A real form can lie above another if it is made at high pressure or temperature. DFT can also misrank two forms, as r²SCAN puts rutile above anatase, and hcp Co above bcc."], "structure": {"cell": {"a": 4.373, "c": 14.241}, "sites": [["La", "4a", 0, 0, 0], ["Ir", "4a", 0, 0, 0.406], ["Ge", "4a", 0, 0, 0.5784]], "relaxed_in": "r²SCAN", "starting_structure": "a calculated one from the Materials Project", "slab": {"atoms": 48, "thickness_A": 16.7, "surface_cell": {"a": 4.37, "b": 14.9, "gamma": 90.0}}}, "values": {"mean_surface_energy_J_per_m2": 1.33, "work_function_eV": [2.29, 3.68], "mean_tensile_surface_stress_averaged_over_directions_N_per_m": 0.8, "outer_atoms_move_out_from_slab_middle_A": [{"La": -0.34}, {"La": -0.46}]}, "ground_state": {"method": "r²SCAN", "program": "dft", "energy_above_hull_meV_per_atom": 6, "magnetic_order": "none"}, "notes_on_the_results": {"notes": ["Another cut of this face gives 1.21 J/m², as the mean of its two sides.", "The remaining notes are on the crystal's structure and ground state.", "The crystal lies 6 meV per atom above another structure of this formula, one built by analogy with a form of LaIrSi, in space group P2_13."]}, "run_times": {"this_property": ["The learned potential PET-OMat, first guess at the structure, which DFT may not use (6 atoms): 11 s on 4 vCPUs (AMD EPYC).", "The learned potential PET-OMat, screening and relaxations of candidate slabs, 3 runs (at most 112 atoms): from 27 s (1 face) to 1.8 min (12 faces) on 16 vCPUs (Intel Xeon), summing to 2.8 min.", "r²SCAN relaxation in a fixed cell, 5 runs (cell with vacuum): from 23 s (12 atoms, 81 k-points, 5 steps) to 4.1 min (48 atoms, 27 k-points, 7 steps) on 16 vCPUs (AMD EPYC), summing to 9.2 min.", "r²SCAN single point, 7 runs: from 22 s (12 atoms, 169 k-points, cell with vacuum) to 3.0 min (48 atoms, 52 k-points, cell with vacuum) on 16 vCPUs (AMD EPYC), summing to 9.1 min.", "r²SCAN single point, 3 runs (6 atoms): from 97 s (1,690 k-points) to 2.6 min (1,456 k-points) on 4 vCPUs (AMD EPYC), summing to 6.8 min.", "Together these used 6.1 vCPU-hours.", "These runs were for 5 cuts of its faces together."]}}